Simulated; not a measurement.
{"title": "SbH₃ forming from SbH₂ and a neighbouring SbH, on bare GaSb(110) (after 3 HCl)", "sort": "an anion's removal by a neighbour's proton", "process": "chemical etching, by neutral molecules or atoms in a vacuum, with no ions, light or solvent", "equation": "*SbH₂ + *SbH → *Sb + SbH₃(g)", "notation": "A star marks an atom that is bound to the rest of the solid, a dot a dangling bond, and (g) one molecule or atom in the gas.", "surface": "bare GaSb(110). The surface had already been through *Ga + *Sb + HCl(g) → *Ga–Cl + *Sb–H. Then came *Ga + *SbH + HCl(g) → *Ga–Cl + *SbH–H. Then came *Ga + *Sb + HCl(g) → *Ga–Cl + *Sb–H. Each earlier step gave the lowest such product that a search found, whatever its barrier. Their halogens were then tried in other places nearby, which gave no form over 0.1 eV lower.", "series": [{"series": "An anion takes a neighbour's proton and leaves (the earlier steps: 3 × HCl)", "what_changes": "the surface and its site", "here": "bare GaSb(110); SbH₂"}], "method": {"slab": "The slab was cut from the bulk crystal, with 5 atomic layers and a bare, relaxed back. The lowest 2 are held. For this record DFT relaxed all but the 24 held atoms of the slab's 66 (Ga₃₀Sb₃₀H₃Cl₃), in a periodic cell of 12.95 by 12.21 Å at 90° (1.58 nm²) that is 22.5 Å high. The cell's sides and the held atoms' places were set beforehand, with our DFT code, another plane-wave PAW code.", "dft": "Plane-wave PAW DFT in VASP 6.6.1, with a cutoff of 500 eV, a 2×2 mesh of k-points shifted from Γ by 0.5 and 0.5 of a step, Gaussian smearing of 0.01 eV and a dipole correction. Each gas is one molecule in a box, at the same cutoff. The PAW datasets are VASP's Cl_h, Ga_d, H_GW and Sb_GW, whose projectors are applied in real space on slabs. Structures were converged on r²SCAN+rVV10's own forces, to 0.045 eV/Å unless a doubt says otherwise, by our optimiser, in which a learned potential only chooses the next point. Each energy is then a single point from a fresh start, with its total moment held at a whole number. Where a closed shell on a slab had orbitals that polarise easily, or a narrow gap, a start with opposed moments was tried too, and a triplet if that won, if the gap was narrow or, in r²SCAN+rVV10, if one atom had filled and empty levels close together. A molecule with a small gap was tried at other total moments. Other methods began from r²SCAN+rVV10's moments, and on a slab kept an open shell's total. The lowest state is given, and that search can miss a lower one. The values in HSE06-D3(BJ), rev-vdW-DF2 and RPBE are such single points on r²SCAN+rVV10's structures, and not those methods' own minima or saddles. RPBE has no dispersion term, so can put a state that dispersion binds, as it does a large adsorbed molecule, far too high. Short launches in RPBE start each run, seed its spins, and print the charges of r²SCAN+rVV10's orbitals, which they then hold still. Their energies and forces, of which VASP can warn, aren't used. HSE06's exact exchange is on VASP's coarser grid (PRECFOCK = Fast), which by an estimate puts about 1% of such cases off by 0.02 to 0.05 eV, or over 10% of a small value.", "search": "Paths were searched with the potential PET-MAD (PET-MAD-S 1.6, learned from r²SCAN without spin), with D3(BJ) added. From 1 choice of reacting atoms it relaxed 95 poses with the bonds half made, tried to climb from 1 of them to saddles, and drove the bonds from 10 other starts, and found 11 paths, repeats included. 2 of the lowest paths were then tried in DFT. The record gives the lowest, preferring those without side reactions. Each saddle has a negative curvature in DFT, and was followed down on both sides. A lower path, or another reaction altogether, may exist. Beside those counts, a second search from 22 new starts, with another learned potential, offered DFT one further path. The path that is given came from it. The lowest product was also sought by a second search, from new starts.", "zero_point_terms": "They are harmonic, from the vibrations of 14 atoms at and around the reacting bonds, with all the others held. DFT's are from central differences of 0.03 Å, which soften the turning of an X–H, so that a free H₂'s or HF's reads up to about 200i cm⁻¹. "}, "known_errors": ["This sort of step hasn't been checked against measurements. Where 17 saddles from the same search were set against experiments, mostly for small molecules on silicon and metals, r²SCAN+rVV10's energy from the gas was off by 0.38 eV on average (70% of their mean size), and too low in 16. These checks, and any counts of repeated searches, are from calculations in our DFT code, another code. The quickest 26 of 28 steps that were searched afresh in both codes had the same sort of outcome, though in one a search found only a part of the path. Their r²SCAN+rVV10 barriers and other energies differed by a mean 0.018 eV (under 2%), and by at most 0.05 eV but for two reaction energies (0.13 and 0.28 eV), whose searches probably found different products. The other 2 weren't compared.", "In a random 44 steps with a whole barrier, a harder search from another seed moved that by a mean 0.04 eV (3%), and lowered no highest saddle by over 0.05 eV, but in two it found only a barrier 0.3 or 0.5 eV (5 or 48%) higher. Of eight with a partial or stray path, it lowered one by 1.05 eV (75% of those barriers' mean). Of 11 with no barrier, it gave a saddle in one. ", "Energies are electronic ones, extrapolated to no smearing, with no zero-point, thermal or entropy terms and no spin–orbit coupling. They hold for this slab and coverage, and the slab's size wasn't varied for this case.", "A surface that earlier steps prepared may not be in its lowest form. "], "doubts": ["Some of these results are doubtful; see the notes after them."], "reacting_bonds": {"mechanism_searched": "A proton moves from SbH to SbH₂, which leaves as SbH₃.", "site_and_mechanism": "directly", "bonds_to_form": ["Sb55–H66"], "bonds_to_break": ["Sb59–H66"], "bonds_free_to_break_or_stay": ["Sb55–Ga40", "Sb55–Ga49"]}, "outcome": "One saddle was found on the path. The step's largest rise is from the surface before the step to the products apart. No SbH₃ forms on this path, since its Sb passes an old proton on as it takes the new one, so the path only moves protons. Once what leaves is taken away, Cl61 moves by 3.4 Å and bonds to Ga51. No path with both motions was calculated, and one may rise higher.", "values": [{"quantity": "barrier, on a path that forms no SbH₃", "definition": "The energy of the saddle less that of the surface before the step.", "eV": {"r²SCAN+rVV10": 1.48, "HSE06-D3(BJ)": 1.64, "rev-vdW-DF2": 1.22, "RPBE": 1.29}, "agreement": "The slab's 3 methods with dispersion span 0.42 eV, or 28% of r²SCAN+rVV10's value.", "zero_point_term_to_add_eV": {"r²SCAN+rVV10": -0.06}}, {"quantity": "reverse barrier, with further reactions", "definition": "The energy of the saddle less that of the path's end. It isn't that of the equation as written, since other bonds have changed too (in the path's end, Sb55–H64 parted).", "eV": {"r²SCAN+rVV10": 0.34, "HSE06-D3(BJ)": 0.41, "rev-vdW-DF2": 0.31, "RPBE": 0.43}, "agreement": "The slab's 3 methods with dispersion span 0.10 eV, or 29% of r²SCAN+rVV10's value.", "zero_point_term_to_add_eV": {"r²SCAN+rVV10": -0.08}}, {"quantity": "largest rise", "definition": "Each method's own largest rise from one state to a later one, between the reactants and the products, among the states that it calculated. In r²SCAN+rVV10 it's from the surface before the step to the products apart. In r²SCAN+rVV10 its surface after the step lies 0.86 eV above the lowest product found, so a better way to the gas may need up to that much less.", "eV": {"r²SCAN+rVV10": 1.76, "HSE06-D3(BJ)": 2.22, "rev-vdW-DF2": 1.36, "RPBE": 1.29}, "agreement": "The slab's 3 methods with dispersion span 0.86 eV, or 49% of r²SCAN+rVV10's value.", "zero_point_term_to_add_eV": {"r²SCAN+rVV10": -0.04}}, {"quantity": "reaction energy", "definition": "The energy of the products apart less that of the surface before the step. It's negative where the step releases energy. The surface after was relaxed from this path's end, and may not be in its lowest form.", "eV": {"r²SCAN+rVV10": 1.76, "HSE06-D3(BJ)": 2.22, "rev-vdW-DF2": 1.36, "RPBE": 0.66}, "agreement": "The slab's 3 methods with dispersion agree on the sign, and span 0.86 eV, or 49% of r²SCAN+rVV10's value. RPBE, without dispersion, has the same sign as r²SCAN+rVV10.", "zero_point_term_to_add_eV": {"r²SCAN+rVV10": -0.04}}, {"quantity": "reaction energy to the lowest product found", "definition": "The same equation's energy, to the lowest product of a separate search over sites and conformers, which a learned potential proposed and DFT relaxed. No path to that product was calculated. This case's series take this value. Its route or site: directly. In it Ga40 is bonded to Cl63, Sb46, Sb34 and Sb44; Ga49 is bonded to Cl65, Sb59 and Sb43; Sb59 is bonded to Ga49, Ga53 and Ga38. The lowest product also has Ga40–Cl63, Ga49–Cl65 and Ga51–Cl61 formed, and Ga49–Cl61 and Ga53–Cl65 parted, which its energy includes.", "eV": {"r²SCAN+rVV10": 0.9, "HSE06-D3(BJ)": 1.29, "rev-vdW-DF2": 0.69, "RPBE": -0.05}, "agreement": "The slab's 3 methods with dispersion agree on the sign, and span 0.60 eV, or 67% of r²SCAN+rVV10's value. RPBE, without dispersion, has the opposite sign to r²SCAN+rVV10."}, {"quantity": "reaction energy before anything leaves, with further reactions", "definition": "The energy of the path's end less that of the surface before the step. It isn't that of the equation as written, since other bonds have changed too (in the path's end, Sb55–H64 parted).", "eV": {"r²SCAN+rVV10": 1.14, "HSE06-D3(BJ)": 1.22, "rev-vdW-DF2": 0.91, "RPBE": 0.86}, "agreement": "The slab's 3 methods with dispersion agree on the sign, and span 0.31 eV, or 27% of r²SCAN+rVV10's value. RPBE, without dispersion, has the same sign as r²SCAN+rVV10.", "zero_point_term_to_add_eV": {"r²SCAN+rVV10": 0.02}}, {"quantity": "desorption energy of what leaves, with further reactions", "definition": "The energy of the products apart less that of the path's end. It includes the surface's relaxation afterwards, and no barrier to it was searched for. In r²SCAN+rVV10 its surface after the step lies 0.86 eV above the lowest product found, so a better way to the gas may need up to that much less. It isn't that of the equation as written, since other bonds have changed too (in the path's end, Sb55–H64 parted).", "eV": {"r²SCAN+rVV10": 0.62, "HSE06-D3(BJ)": 1.0, "rev-vdW-DF2": 0.45, "RPBE": -0.2}, "agreement": "The slab's 3 methods with dispersion agree on the sign, and span 0.55 eV, or 89% of r²SCAN+rVV10's value. RPBE, without dispersion, has the opposite sign to r²SCAN+rVV10.", "zero_point_term_to_add_eV": {"r²SCAN+rVV10": -0.06}}], "states": {"about": "All of these are r²SCAN+rVV10's, unless a key names another method. An atom's number is its place in the cell, and a bonded neighbour is any atom within about 1.3 times the sum of the covalent radii, which at a saddle can be a mere contact. Energies count from the surface before the step, with any arriving gas far away. An imaginary wavenumber is from DFT's curvature along a direction that the optimiser's model gave, so its size is roughly a lower limit. Stiff vibrations are the harmonic ones above 1300 cm⁻¹, of the atoms around the reacting bonds alone. A slab's gap and edges are those of the whole thin slab at its k-points, surface states and underside included, so they aren't the material's own. Those points omit Γ, so they can overstate even the slab's gap, and serve only to compare states. Where a molecule has no bound empty level, its LUMO is a state of its box. The dipole is the whole cell's, and is positive where its positive end is on top. Bader's charges are from VASP's smooth valence density, in basins that critic2 found, and in tests lay up to 0.23 e from those of our DFT code (about 6% of Si's, and 10% of H's). ", "in_order": [{"state": "the surface before the step", "is": "a minimum", "energy_eV": 0.0, "lengths_Å": {"Sb55–H66": 4.27, "Sb59–H66": 1.71, "Sb55–Ga40": 2.67, "Sb55–Ga49": 2.68}, "stiff_vibrations_per_cm": [1745, 1951, 1967], "bonded_neighbours_Å": {"Ga40": "Sb46 2.62, Sb44 2.63, Sb34 2.64, Sb55 2.67", "Ga49": "Cl61 2.16, Sb43 2.62, Sb59 2.63, Sb55 2.68", "Sb55": "H62 1.71, H64 1.74, Ga40 2.67, Ga49 2.68", "Sb59": "H66 1.71, Ga49 2.63, Ga38 2.65, Ga53 2.67", "H66": "Sb59 1.71"}, "bader_charges_e": {"Ga40": 0.33, "Ga49": 0.72, "Sb55": 0.44, "Sb59": 0.03, "H66": -0.24}, "gap_eV": {"r²SCAN+rVV10": 1.33, "HSE06-D3(BJ)": 1.66}, "band_edges_from_the_vacuum_eV": {"r²SCAN+rVV10": {"highest_filled": -5.62, "lowest_empty": -4.3}, "HSE06-D3(BJ)": {"highest_filled": -5.78, "lowest_empty": -4.12}}, "dipole_e_Å": -0.47}, {"state": "the path's start", "is": "a minimum", "energy_eV": 0.0, "lengths_Å": {"Sb55–H66": 4.25, "Sb59–H66": 1.71, "Sb55–Ga40": 2.67, "Sb55–Ga49": 2.68}}, {"state": "the saddle", "is": "a saddle", "energy_eV": 1.48, "lengths_Å": {"Sb55–H66": 1.88, "Sb59–H66": 2.42, "Sb55–Ga40": 2.75, "Sb55–Ga49": 2.64}, "angles_deg": {"Sb59–H66–Sb55": 114, "Ga40–Sb55–H66": 100, "Ga49–Sb55–H66": 83}, "imaginary_wavenumber_per_cm": 363, "stiff_vibrations_per_cm": [1646, 1977], "bonded_neighbours_Å": {"Ga40": "Sb44 2.61, Sb46 2.64, Sb34 2.68, Sb55 2.75", "Ga49": "Cl61 2.16, Sb43 2.58, Sb55 2.64, Sb59 2.67", "Sb55": "H62 1.70, H66 1.88, H64 2.04, Ga49 2.64, Ga40 2.75", "Sb59": "Ga38 2.66, Ga49 2.67, Ga53 2.69", "H66": "Sb55 1.88"}, "bader_charges_e": {"Ga40": 0.35, "Ga49": 0.72, "Sb55": 0.53, "Sb59": -0.1, "H66": -0.34}, "gap_eV": {"r²SCAN+rVV10": 0.5, "HSE06-D3(BJ)": 0.75}, "dipole_e_Å": -0.55}, {"state": "the path's end", "is": "a minimum", "energy_eV": 1.14, "lengths_Å": {"Sb55–H66": 1.74, "Sb59–H66": 3.95, "Sb55–Ga40": 2.72, "Sb55–Ga49": 2.68}, "stiff_vibrations_per_cm": [1722, 1866, 1987], "bonded_neighbours_Å": {"Ga40": "Sb44 2.63, Sb46 2.65, Sb34 2.68, Sb55 2.72", "Ga49": "Cl61 2.17, Sb43 2.63, Sb55 2.68, Sb59 2.69", "Sb55": "H62 1.70, H66 1.74, Ga49 2.68, Ga40 2.72", "Sb59": "Ga53 2.63, Ga49 2.69, Ga38 2.75, Sb47 2.97", "H66": "Sb55 1.74"}, "bader_charges_e": {"Ga40": 0.35, "Ga49": 0.73, "Sb55": 0.54, "Sb59": -0.23, "H66": -0.32}, "gap_eV": {"r²SCAN+rVV10": 0.97, "HSE06-D3(BJ)": 1.28}, "dipole_e_Å": -0.49, "other_bonds_since_the_reactants": "Sb47–Sb59 formed, and Sb47–Ga53 and Sb55–H64 parted"}, {"state": "the surface after the step", "is": "a minimum", "bonded_neighbours_Å": {"Ga40": "Ga49 2.44, Sb46 2.62, Sb44 2.64, Sb34 2.66", "Ga49": "Cl61 2.30, Ga40 2.44, Sb59 2.65", "Sb59": "Ga49 2.65, Ga38 2.76, Sb43 2.95"}, "bader_charges_e": {"Ga40": 0.25, "Ga49": 0.5, "Sb59": -0.13}, "gap_eV": {"r²SCAN+rVV10": 1.12, "HSE06-D3(BJ)": 1.45}, "band_edges_from_the_vacuum_eV": {"r²SCAN+rVV10": {"highest_filled": -5.53, "lowest_empty": -4.41}, "HSE06-D3(BJ)": {"highest_filled": -5.68, "lowest_empty": -4.23}}, "dipole_e_Å": -0.36, "other_bonds_since_the_reactants": "Ga40–Ga49, Sb43–Sb59 and Ga51–Cl61 formed, and Sb43–Ga49 and Ga53–Sb59 parted"}, {"state": "the leaving gas", "is": "a molecule of SbH₃", "lengths_Å": {"Sb55–H66": 1.72}, "stiff_vibrations_per_cm": [1963, 1963, 1964], "bonded_neighbours_Å": {"Sb55": "H62 1.72, H66 1.72, H64 1.72", "H66": "Sb55 1.72"}, "bader_charges_e": {"Sb55": 0.87, "H66": -0.29}, "homo_lumo_gap_eV": {"r²SCAN+rVV10": 6.02, "HSE06-D3(BJ)": 6.42}}]}, "structures": {"about": "Positions in Å of the reacting groups and the atoms that hold them, with the vacuum along +z. The minima and saddles are r²SCAN+rVV10's. The slab is periodic in its plane, so two bonded atoms may be printed a cell apart.", "the path's start": "Sb34 6.47 4.54 10.56; Ga38 2.14 6.10 12.70; Ga40 6.47 6.23 12.59; Sb43 4.31 1.42 12.74; Sb44 4.27 7.66 12.72; Sb46 8.70 7.60 12.77; Sb47 -0.02 1.52 12.78; Ga49 4.18 2.87 14.92; Ga51 9.24 2.83 14.93; Ga53 -0.19 3.07 14.93; Sb55 6.12 4.70 14.75; Sb59 2.08 4.46 14.79; Cl61 4.36 1.79 16.79; H62 6.08 5.72 16.12; H64 7.69 4.05 15.13; H66 2.19 5.48 16.16", "the saddle": "Sb34 6.47 4.57 10.62; Ga38 2.08 6.04 12.66; Ga40 6.34 6.25 12.71; Sb43 4.41 1.30 12.64; Sb44 4.16 7.69 12.69; Sb46 8.63 7.57 12.81; Sb47 0.14 1.69 12.88; Ga49 4.18 2.62 14.85; Ga51 8.79 3.07 14.89; Ga53 -0.37 3.23 15.18; Sb55 5.61 4.83 14.95; Sb59 2.06 4.22 14.61; Cl61 4.19 1.54 16.72; H62 6.21 5.23 16.49; H64 7.43 3.97 14.67; H66 3.93 5.61 15.29", "the path's end": "Sb34 6.47 4.56 10.62; Ga38 1.94 5.95 12.67; Ga40 6.33 6.20 12.74; Sb43 4.44 1.41 12.75; Sb44 4.09 7.59 12.71; Sb46 8.56 7.61 12.78; Sb47 0.23 1.67 12.80; Ga49 3.96 2.83 14.91; Ga51 8.52 2.91 14.91; Ga53 -0.75 3.48 15.64; Sb55 5.49 5.03 15.05; Sb59 1.52 3.83 14.37; Cl61 4.13 1.75 16.78; H62 6.40 5.05 16.49; H64 7.01 3.38 14.75; H66 4.39 6.28 15.56"}, "notes_on_the_results": {"doubts": ["By the path's end, Sb55–H64 parted too. The equation doesn't show that, and the energies include it."]}, "run_times": ["search for the lowest product with the learned potential PET-MAD and D3(BJ), 4 runs (62 to 66 atoms): 100 to 188 s each on 16 vCPUs (AMD EPYC, Intel Xeon).", "r²SCAN+rVV10 relaxation in VASP, with the learned potential PET-MAD choosing the steps, 12 runs (60 to 66 atoms): 595 to 5,816 s each on 32 vCPUs (AMD EPYC).", "r²SCAN+rVV10 single point in VASP, after a rough start in RPBE, 16 runs (60 to 66 atoms): 971 to 4,241 s each on 32 vCPUs (AMD EPYC, Intel Xeon).", "r²SCAN+rVV10 relaxation of a molecule in VASP, with the learned potential PET-MAD choosing the steps, 3 runs (2 to 4 atoms): 57 to 347 s each on 8 vCPUs (AMD EPYC, Intel Xeon).", "r²SCAN+rVV10 single point of a molecule in VASP, after a rough start in RPBE, 3 runs (2 to 4 atoms): 91 to 107 s each on 8 vCPUs (AMD EPYC).", "relaxations with the learned potential PET-MAD and D3(BJ), 3 runs (62 to 66 atoms): 91 to 363 s each on 8 vCPUs (AMD EPYC).", "search for the step's paths with the learned potential PET-MAD and D3(BJ) (66 atoms): 254 s on 16 vCPUs (AMD EPYC).", "starts for a second search with the learned potential PET-MAD and D3(BJ) (66 atoms): 204 s on 8 vCPUs (AMD EPYC).", "searches for saddles and their ends with a learned potential, and not DFT (66 atoms): 15 s on one shared H100.", "single points on a second search's paths with the learned potential PET-MAD and D3(BJ) (66 atoms): 52 s on 4 vCPUs (Intel Xeon).", "r²SCAN+rVV10 search for saddles and their ends in VASP, with the learned potential PET-MAD choosing the steps (66 atoms): 8,626 s on 32 vCPUs (AMD EPYC).", "first guesses at the step's saddles with the learned potential PET-MAD and D3(BJ) (66 atoms): 171 s on 16 vCPUs (AMD EPYC).", "relaxations with a learned potential, and not DFT (62 atoms): 3 s on one shared H100.", "checks of the proposed structures with the learned potential PET-MAD and D3(BJ) (66 atoms): 38 s on 8 vCPUs (AMD EPYC).", "rev-vdW-DF2 single point in VASP, after a rough start in RPBE, 5 runs (62 to 66 atoms): 682 to 1,613 s each on 32 vCPUs (AMD EPYC, Intel Xeon).", "RPBE single point in VASP, after a rough start in RPBE, 5 runs (62 to 66 atoms): 476 to 765 s each on 32 vCPUs (AMD EPYC).", "HSE06-D3(BJ) single point in VASP, after a rough start in RPBE, 5 runs (62 to 66 atoms): 7,059 to 37,141 s each on 32 vCPUs (AMD EPYC, Intel Xeon).", "rev-vdW-DF2 single point of a molecule in VASP, after a rough start in RPBE (4 atoms): 76 s on 8 vCPUs (AMD EPYC).", "RPBE single point of a molecule in VASP, after a rough start in RPBE (4 atoms): 56 s on 8 vCPUs (AMD EPYC).", "HSE06-D3(BJ) single point of a molecule in VASP, after a rough start in RPBE (4 atoms): 69 s on 8 vCPUs (AMD EPYC).", "r²SCAN+rVV10 force constants by finite differences in VASP, 4 runs (62 to 66 atoms): 10,435 to 21,480 s each on 32 vCPUs (AMD EPYC, Intel Xeon).", "r²SCAN+rVV10 force constants by finite differences in VASP (4 atoms): 839 s on 8 vCPUs (AMD EPYC)."]}